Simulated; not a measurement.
{"film": "amorphous In–Ga oxide (In:Ga = 2:1)", "defect": "one added H", "method": "Plane-wave PAW DFT in VASP 6.6.1, with the potentials In_d, Ga_d_GW, Zn, O and H, at 450 eV, in a periodic amorphous cell of about 72 metal atoms, made self-consistent at the one k-point (¼, ¼, ¼). Each run begins with a rough one in PBEsol, which in a charged cell gives a BRMIX warning, as it starts from neutral atoms. Every run is a single point at a structure that r²SCAN relaxed in our DFT code, in a cell that a learned potential had quenched. A defect's structure is a minimum from a search about one site. It needn't be the lowest there, nor its charge the stable one. The cell has one defect for about 100 O, and a uniform background cancels any charge. Its O are matched to the perfect film's by the least movement, which also names any vacant site, and a distance from the defect is from the nearest of that site and its H. The O K edge is the absorption of X-rays by one O's 1s electron, in the dipole approximation, as the mean of three polarisations. The cell is made self-consistent, without spin, with a whole 1s electron or half of one taken from that O and from the cell, in the meta-GGA r²SCAN or LAK. With that density held, the empty levels are found at four special k-points. A line's energy is its level, plus the cost in total energy of the whole hole in the same functional, plus one constant for each method, which puts crystalline ZnO's highest peak at 537.6 eV, the median of seven published spectra, which span 1.1 eV. Lines are Gaussians, 1 eV wide at half height, and there are no vibrations or excitations of a second electron. Everything is for 528 to 548 eV. The edge is where the cross-section first reaches 0.25 Mb, the mean energy is weighted by it, and a peak is a maximum that stands out by 3% of the highest. An initial-state shift is the depth of r²SCAN's 1s level with no hole, less the mean in the perfect cell. For that, the levels of the half of the atoms that lie furthest from the defect are aligned with the perfect cell's. The O is the hydroxyl's, or at a vacancy the one within 4 Å whose level the vacancy changes most, up or down. It's compared with the O at the same site of the perfect film. A film's spectrum would be the mean over all its O. The initial-state shifts aren't corrected for the charged defect's periodic images or background. In, Ga and Zn count as bonded to O within 2.65, 2.35 and 2.5 Å, and to H within 2.45, 2.2 and 2.25, and H to O within 1.3.", "film's_making": "The film is modelled by 8 cubic, periodic and stoichiometric cells of 180 atoms, with no surface and no hydrogen of their own. A learned potential cooled each from a melt, at 10 K/ps from 1,900 to 700 K, at no pressure. r²SCAN relaxed the cells to zero pressure, though a cube keeps a shear stress of about 1 GPa, and aged them: it put a vacancy (neutral, and +2) or a proton at each O, or a hydride beside each metal atom, relaxed, undid that and relaxed again, and kept any form that was over 0.04 eV lower with no O–O or metal–metal bond. A wider search can still find lower ones. A sputtered or ALD film isn't made so, and its structure may differ.", "known_errors": "At three sites in r²SCAN with a whole hole, a 3×3×3 mesh in place of the four k-points changed the cross-section by 1% on average, and moved the edge and peaks by at most 0.1 eV, though a faint peak can come or go. No larger cell was tried, and no second code has repeated a spectrum.", "lab_check": "Six measured peaks of crystalline β-Ga₂O₃, In₂O₃ and Mg(OH)₂ were compared with our nearest ones. On the scale that we had fixed beforehand, from the highest peaks of ZnO and MgO, r²SCAN's with a whole hole were 1.0 eV off on average, or 30% of the peaks' spacing, which misses our bar of 15%. That matched different peaks of MgO, so after seeing the spectra we set the scale here on ZnO alone. On it the miss is 0.5 eV (15%) with a whole hole in either functional, which is no fresh test. Half a hole does as well on the oxides, but gives no separate first peak in the hydroxide. The heights weren't checked, and we found no measured spectrum of a film like these or of a defect.", "series": "O K edges: added H atoms in amorphous In–Ga oxide (In:Ga = 2:1)", "cell": {"name": "cell 6, site 115", "atoms_with_no_defect": "In48 Ga24 O108", "side_Å": 13.28, "film's_density_g/cm³": 6.44}, "charge": "+1", "hydrogen_is": "a hydroxyl", "atoms_within_4_Å_of_the_defect_or_described_below,_by_their_numbers_in_this_cell,_xyz_in_Å": "H 180: 0.00 0.00 0.00; O 104: -0.48 -0.85 -0.17; O 172: 0.21 1.75 0.53; Ga 59: -0.34 -0.99 -2.13; O 151: 0.10 0.99 -2.21; In 17: -1.04 1.06 2.17; Ga 61: -0.29 2.42 -1.15; In 25: 0.22 -2.25 1.48; O 115: 1.88 -1.00 1.70; Ga 57: -2.67 -0.37 -0.57; O 76: -2.71 0.85 0.83; O 87: -1.19 -1.11 2.77; In 19: 2.16 1.90 1.47; O 94: -2.15 -0.66 -2.35; O 112: 0.95 1.12 3.03; O 158: 1.21 -1.07 -3.10; O 106: 3.32 -1.45 -0.73; O 113: -2.11 2.82 -1.16; O 93: -0.66 -3.04 -2.06; O 178: -3.15 -2.03 0.06; Ga 54: 1.62 0.92 -3.29; O 142: 1.09 -3.70 0.18; O 135: 3.07 1.34 -2.11", "O": "atom 104", "is": "a hydroxyl's O", "neighbours_(and_how_many_O_each_metal_has)": "Ga at 1.96 Å (5 O), Ga at 2.28 Å (5 O), In at 2.28 Å (6 O); H at 0.990 Å", "from_the_defect_Å": 0.99, "in_the_perfect_film": "Ga at 1.89 Å (5 O), Ga at 1.98 Å (5 O), In at 2.12 Å (5 O)", "moved_from_there_Å": 0.21, "initial-state_shift_in_r²SCAN_eV": 1.25, "of_which_the_change_from_the_perfect_film_eV": 1.41, "absorption_in_the_perfect_film": {"cross-section_in_Mb_at_every_0.5_eV_from_528_eV": {"r²SCAN, whole hole": "0.00 0.00 0.00 0.00 0.00 0.01 0.04 0.09 0.18 0.31 0.56 0.95 1.30 1.12 0.71 0.56 0.58 0.65 0.71 0.81 0.95 0.96 0.85 0.75 0.70 0.64 0.53 0.40 0.36 0.40 0.37 0.34 0.36 0.36 0.34 0.33 0.33 0.33 0.35 0.36 0.33", "r²SCAN, half a hole": "0.00 0.00 0.00 0.00 0.01 0.04 0.08 0.12 0.18 0.28 0.48 0.80 1.11 1.12 0.88 0.71 0.69 0.72 0.76 0.87 1.02 1.05 1.03 1.03 1.03 0.91 0.69 0.55 0.55 0.51 0.45 0.47 0.47 0.44 0.42 0.39 0.38 0.40 0.41 0.38 0.34", "LAK, whole hole": "0.00 0.00 0.00 0.00 0.00 0.01 0.04 0.10 0.18 0.32 0.57 0.96 1.29 1.08 0.67 0.52 0.57 0.65 0.71 0.81 0.91 0.89 0.79 0.71 0.67 0.62 0.53 0.41 0.37 0.39 0.37 0.34 0.36 0.35 0.33 0.33 0.32 0.32 0.35 0.36 0.32"}, "peaks_in_eV_(and_Mb)": {"r²SCAN, whole hole": "534.1 (1.31), 538.3 (0.98)", "r²SCAN, half a hole": "534.2 (1.16), 538.4 (1.05)", "LAK, whole hole": "534.0 (1.30), 538.1 (0.91), 547.3 (0.36)"}, "edge_eV": {"r²SCAN, whole hole": 532.31, "r²SCAN, half a hole": 532.39, "LAK, whole hole": 532.29}, "mean_energy_eV": {"r²SCAN, whole hole": 538.63, "r²SCAN, half a hole": 538.98, "LAK, whole hole": 538.63}}, "absorption_with_the_defect": {"cross-section_in_Mb_at_every_0.5_eV_from_528_eV": {"r²SCAN, whole hole": "0.00 0.00 0.00 0.00 0.00 0.00 0.00 0.00 0.00 0.01 0.04 0.10 0.21 0.37 0.69 1.09 1.13 0.97 1.19 1.42 1.28 1.19 1.27 1.22 0.99 0.78 0.67 0.62 0.54 0.44 0.35 0.29 0.29 0.29 0.28 0.30 0.31 0.31 0.30 0.30 0.31", "r²SCAN, half a hole": "0.00 0.00 0.00 0.00 0.00 0.00 0.00 0.00 0.01 0.03 0.07 0.12 0.18 0.30 0.55 0.86 0.86 0.75 0.79 0.87 0.94 1.09 1.42 1.62 1.49 1.34 1.24 1.10 0.89 0.66 0.51 0.46 0.43 0.39 0.39 0.41 0.40 0.38 0.37 0.37 0.36", "LAK, whole hole": "0.00 0.00 0.00 0.00 0.00 0.00 0.00 0.00 0.00 0.01 0.03 0.09 0.19 0.34 0.62 1.05 1.21 1.07 1.21 1.38 1.23 1.13 1.17 1.14 0.97 0.77 0.67 0.61 0.55 0.46 0.37 0.31 0.29 0.29 0.28 0.29 0.31 0.31 0.30 0.30 0.31"}, "peaks_in_eV_(and_Mb)": {"r²SCAN, whole hole": "535.8 (1.17), 537.5 (1.42), 539.1 (1.28)", "r²SCAN, half a hole": "535.7 (0.91), 539.5 (1.62)", "LAK, whole hole": "535.9 (1.22), 537.4 (1.38)"}, "edge_eV": {"r²SCAN, whole hole": 534.15, "r²SCAN, half a hole": 534.33, "LAK, whole hole": 534.23}, "mean_energy_eV": {"r²SCAN, whole hole": 539.35, "r²SCAN, half a hole": 540.1, "LAK, whole hole": 539.39}}, "change_from_the_perfect_film_eV": {"edge": {"r²SCAN, whole hole": 1.84, "r²SCAN, half a hole": 1.94, "LAK, whole hole": 1.94}, "mean energy": {"r²SCAN, whole hole": 0.72, "r²SCAN, half a hole": 1.12, "LAK, whole hole": 0.76}}, "run_times": ["r²SCAN ground state, with core levels and field gradients, in VASP, 2 runs (180 to 181 atoms): 545 to 1,320 s each on 16 vCPUs (AMD EPYC, Intel Xeon).", "r²SCAN single point with a core hole, and its absorption at that density, in VASP, 2 runs (180 to 181 atoms): 3,325 to 3,970 s each on 16 vCPUs (AMD EPYC).", "r²SCAN single point with half a core hole, and its absorption at that density, in VASP, 2 runs (180 to 181 atoms): 1,702 to 2,245 s each on 16 vCPUs (AMD EPYC, Intel Xeon).", "LAK single point with a core hole, and its absorption at that density, in VASP, 2 runs (180 to 181 atoms): 2,044 to 4,339 s each on 16 vCPUs (AMD EPYC).", "LAK ground state, with core levels and field gradients, in VASP, 2 runs (180 to 181 atoms): 870 to 1,115 s each on 16 vCPUs (AMD EPYC, Intel Xeon)."]}